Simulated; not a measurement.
{"formula": "FrRbNaSb", "space_group": "P-3m1", "property": "spin–orbit splittings at the band edges", "method": {"name": "r²SCAN with spin–orbit coupling", "program": "dft", "known_error": "In our tests on 11 semiconductors with no atom heavier than tellurium, r²SCAN's split-off energies were typically 5% under the measured ones (in Carrier and Wei, arXiv:cond-mat/0403409), while its gaps are usually too narrow, and its spin splittings have had only one test against measurement (Sakano et al., arXiv:1205.3005)."}, "notes": ["The bands, and so the gap, were made self-consistent with spin–orbit coupling, with no atom moved.", "The crystal has an inversion, which with time reversal keeps every level twofold, so no band's spins are split.", "The remaining notes are on the crystal's structure and ground state.", "Nearly all the compounds of Fr from which the hull is built are copies of like elements' compounds, so a missing competing phase is likelier than usual.", "Without spin–orbit coupling, a narrow gap in r²SCAN+rVV10 of a compound of Sb, Te, Hg or Tl can be too wide as well as too narrow.", "With spin–orbit coupling a gap in r²SCAN+rVV10 is usually too narrow, so it needn't be nearer the real one than the gap without."], "values": {"r²SCAN_gap_without_the_coupling_eV": 0.66, "r²SCAN_gap_with_the_coupling_eV": 0.51, "valence_top_at": "Γ", "conduction_bottom_at": "Γ", "valence_spin_splitting_meV": 0, "valence_spin_splitting_coefficient_α_eV_Å": 0, "conduction_spin_splitting_meV": 0, "conduction_spin_splitting_coefficient_α_eV_Å": 0}, "structure": {"cell": {"a": 5.72, "c": 12.375}, "sites": [["Fr", "2d", "1/3", "2/3", 0.0953], ["Rb", "2d", "1/3", "2/3", 0.4192], ["Na", "2c", 0, 0, 0.2717], ["Sb", "2d", "1/3", "2/3", 0.732]], "relaxed_in": "r²SCAN+rVV10", "starting_structure": "a guess, made by putting other elements into another crystal's structure, with its cell estimated from like compounds, by learned potentials and a fit to DFT's volumes"}, "ground_state": {"method": "r²SCAN+rVV10", "program": "dft", "energy_above_hull_meV_per_atom": 4, "magnetic_order": "none"}, "notes_on_the_results": {"notes": ["Without the coupling, neither edge is a threefold level that lies clear of the other bands, so no split-off energy is given."]}, "run_times": {"this_property": ["r²SCAN single point, 2 runs (8 atoms): 11 s (36 k-points) and 25 s (144 k-points) on 4 vCPUs (Intel Xeon).", "r²SCAN single point with band energies, 2 runs (8 atoms, 72 k-points): 21 s (bands at 3 k-points) and 46 s (bands at 68 k-points) on 4 vCPUs (Intel Xeon).", "r²SCAN+SOC single point with band energies (8 atoms, 75 k-points, with a search for the band edges over many further k-points): 79 s on 16 vCPUs (Intel Xeon).", "Together these used 28 vCPU-minutes."]}}